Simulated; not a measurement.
{"material": "LaSc₀.₅In₀.₅O₃/BaSnO₃ on BaSnO₃(001)", "family": "junctions of perovskite oxides", "design": {"substrate": "BaSnO3", "face": "001", "first": "LaSc0.5In0.5O3", "second": "BaSnO3"}, "junction": "LaSc₀.₅In₀.₅O₃/BaSnO₃ on BaSnO₃(001)", "structure": "perovskite", "substrate": "BaSnO₃", "face": "(001)", "method": {"program": "dft", "version": "0.2.0 for most permittivities and relaxations of superlattices", "settings": "PAW at 520 eV. Each layer is relaxed in r²SCAN as a strained bulk crystal. Its band edges are those of a dielectric-dependent hybrid, which is PBE0 with its share of exact exchange set once to the inverse of the layer's electronic permittivity in r²SCAN. r²SCAN adds the shifts from a finer k-mesh and from spin–orbit coupling. The potentials at the atoms of an r²SCAN superlattice line up the two layers, whose middles are held while the interfaces relax, and the barriers are the mean of its two interfaces'."}, "check_against_measurements": {"summary": "The barrier for holes was compared with five measured junctions (Schafranek et al., 2011; Treske et al., 2015; Baniecki et al., 2017; Kim et al., 2019; Hoffmann et al., 2026), which are too few for a verdict. Two of the five are photoemission values that their authors think 0.3 and 0.4 eV too small, and two more junctions were left out since laboratories disagree. Its mean error was 0.58 eV in a value, more than the measured values' mean size of 0.34 eV, and 0.43 eV in a change between two junctions, which beats predicting no change (0.73 eV) only through one of the five. Two barriers calculated as 1.1 eV were measured as 0.16 and 0.30 eV, and one calculated as −0.54 eV as 0.15 eV. HSE06, which hadn't been chosen beforehand, did better on the same five, with 0.37 eV in a value and 0.16 eV in a change. The barrier for electrons did worse than predicting no change, with a mean error of 1.2 eV on six junctions, whose values were derived from valence offsets and gaps, or from tunnelling fits that their authors call underestimates (Kim et al., 2017 and 2019; Cho et al., 2021). Alloys and the gaps are unchecked.", "properties": {"barrier for holes": {"bar": "missed, with too few cases, an error in a change of 0.43 eV, against a bar of 0.35 and 0.73 for predicting no change, and an error in a value of 0.58 eV, against a bar of 0.17", "least_change_taken_as_resolved": "0.75 eV"}}, "failed": {"barrier for electrons": "an error in a change of 0.83 eV, against a bar of 0.13 and 0.27 for predicting no change"}}, "warnings": "An alloy is one small ordered cell, the interfaces are undoped, and the atoms don't vibrate. Whether a layer could be grown, or would relax its strain, separate or take another structure, is untested. Each bulk layer keeps a centre of inversion, so a ferroelectric is calculated unpolarised. The superlattice's free planes can polarise. In five junctions with a titanate, barring their moves in the plane changed the r²SCAN line-up by up to 0.05 eV. Relaxed in the DFT code's r²SCAN, eleven alloys' lattice constants lay from 0.1% below to 0.8% above the interpolated ones, so an alloy's strains can be out by that much. Two B cations in equal amounts are in rock-salt order, whose gap may be far from a random alloy's. The layers share an AO plane at one interface and a BO₂ plane at the other, and the barriers are the mean of the two. Those planes leave no charge even where the cations' valences differ, so any electron gas is left out.", "definitions": "The barrier for electrons is the second layer's conduction edge less the first's, and that for holes is the first's valence edge less the second's. Of the four methods, the last is the result, and the only one that the check against measurements speaks of. The substrate only sets the lattice in the plane. Strain is positive under tension, against a lattice that in an alloy is interpolated linearly between calculated ones.", "barriers_from_the_first_layer_into_the_second_eV": {"r²SCAN": {"electrons": -3.476, "holes": 0.34}, "HSE06": {"electrons": -3.772, "holes": 0.471}, "dielectric-dependent hybrid": {"electrons": -3.756, "holes": 0.515}, "that hybrid with spin–orbit coupling": {"electrons": -3.754, "holes": 0.514}}, "calculated_alignment": "staggered (type II)", "layers": [{"material": "LaSc₀.₅In₀.₅O₃", "is_an_ordered_model_of_an_alloy": true, "strains_along_the_cell_vectors_in_the_plane_percent": [0.97, 0.97], "principal_strains_in_the_plane_percent": [0.97, 0.97], "strain_along_the_growth_percent": -0.94, "mean_bonds_A": {"In–O": 2.178, "Sc–O": 2.112}, "mean_B_O_B_angles_degrees": {"in the plane": 147.5, "across the plane": 143.7}, "electronic_permittivity_r2scan": 4.52, "share_of_exact_exchange": 0.221, "orbitals_of_the_edges_r2scan": {"valence": {"O 2p": 0.95, "In 4d": 0.013, "La 5p": 0.025, "La 5d": 0.006}, "conduction": {"O 2s": 0.03, "O 2p": 0.041, "In 5p": 0.042, "Sc 3d": 0.341, "La 6s": 0.005, "La 5d": 0.289, "La 4f": 0.25}}, "gap_eV": {"r²SCAN": 4.702, "HSE06": 5.814, "dielectric-dependent hybrid": 6.271, "that hybrid with spin–orbit coupling": 6.271}, "structure_before_relaxing_A": {"symbols": ["O", "O", "O", "O", "O", "O", "O", "O", "O", "O", "O", "O", "In", "Sc", "Sc", "In", "La", "La", "La", "La"], "cell": [[5.842, 0.0, 0.0], [0.0, 5.842, 0.0], [0.0, 0.0, 8.134851]], "positions": [[1.31445, 1.60655, -0.203387], [4.23545, 1.31445, 0.203387], [1.60655, 4.52755, -0.203387], [4.52755, 4.23545, 0.203387], [0.292077, 0.0, 2.033713], [2.628923, 2.921, 2.033713], [1.31445, 1.60655, 4.270813], [4.23545, 1.31445, 3.864038], [1.60655, 4.52755, 4.270813], [4.52755, 4.23545, 3.864038], [-0.292077, 0.0, 6.101138], [3.213077, 2.921, 6.101138], [0.0, 0.0, 0.0], [2.921, 2.921, 0.0], [0.0, 0.0, 4.067425], [2.921, 2.921, 4.067425], [2.921, 0.0, 2.033713], [0.0, 2.921, 2.033713], [2.921, 0.0, 6.101138], [0.0, 2.921, 6.101138]]}, "structure_after_relaxing_A": {"symbols": ["O", "O", "O", "O", "O", "O", "O", "O", "O", "O", "O", "O", "In", "Sc", "Sc", "In", "La", "La", "La", "La"], "cell": [[5.842, 0.0, 0.0], [0.0, 5.842, 0.0], [-8.3e-05, 0.0, 8.10503]], "positions": [[1.208721, 1.766965, 7.663263], [4.076674, 1.201695, 0.46164], [1.765244, 4.640305, 7.64339], [4.633197, 4.075035, 0.441767], [0.624769, 0.227761, 2.057349], [2.296189, 3.148761, 1.995166], [1.155632, 1.719305, 4.514155], [4.129762, 1.154035, 3.610748], [1.712155, 4.687965, 4.494282], [4.686285, 4.122695, 3.590875], [5.217148, -0.227761, 6.047681], [3.545728, 2.693239, 6.109864], [0.0, 0.0, 0.0], [2.921, 2.921, 0.0], [-4.1e-05, 0.0, 4.052515], [2.920959, 2.921, 4.052515], [2.981167, -0.261132, 2.031547], [-0.060209, 2.659868, 2.020968], [2.86075, 0.261132, 6.073483], [0.060126, 3.182132, 6.084062]]}}, {"material": "BaSnO₃", "is_an_ordered_model_of_an_alloy": false, "strains_along_the_cell_vectors_in_the_plane_percent": [0.0, 0.0], "principal_strains_in_the_plane_percent": [0.0, 0.0], "strain_along_the_growth_percent": 0.01, "mean_bonds_A": {"Sn–O": 2.066}, "mean_B_O_B_angles_degrees": {"in the plane": 180.0, "across the plane": 180.0}, "electronic_permittivity_r2scan": 4.35, "share_of_exact_exchange": 0.23, "orbitals_of_the_edges_r2scan": {"valence": {"O 2p": 1.0}, "conduction": {"O 2s": 0.264, "Sn 5s": 0.685, "Ba 5s": 0.006, "Ba 6s": 0.045}}, "gap_eV": {"r²SCAN": 1.566, "HSE06": 2.514, "dielectric-dependent hybrid": 3.029, "that hybrid with spin–orbit coupling": 3.031}, "structure_before_relaxing_A": {"symbols": ["O", "O", "O", "O", "O", "O", "O", "O", "O", "O", "O", "O", "Sn", "Sn", "Sn", "Sn", "Ba", "Ba", "Ba", "Ba"], "cell": [[5.842, 0.0, 0.0], [0.0, 5.842, 0.0], [0.0, 0.0, 8.262]], "positions": [[1.31445, 1.60655, -0.206546], [4.23545, 1.31445, 0.206546], [1.60655, 4.52755, -0.206546], [4.52755, 4.23545, 0.206546], [0.292106, 0.0, 2.0655], [2.628894, 2.921, 2.0655], [1.31445, 1.60655, 4.337546], [4.23545, 1.31445, 3.924454], [1.60655, 4.52755, 4.337546], [4.52755, 4.23545, 3.924454], [-0.292106, 0.0, 6.1965], [3.213106, 2.921, 6.1965], [0.0, 0.0, 0.0], [2.921, 2.921, 0.0], [0.0, 0.0, 4.131], [2.921, 2.921, 4.131], [2.921, 0.0, 2.0655], [0.0, 2.921, 2.0655], [2.921, 0.0, 6.1965], [0.0, 2.921, 6.1965]]}, "structure_after_relaxing_A": {"symbols": ["O", "O", "O", "O", "O", "O", "O", "O", "O", "O", "O", "O", "Sn", "Sn", "Sn", "Sn", "Ba", "Ba", "Ba", "Ba"], "cell": [[5.842, 0.0, 0.0], [0.0, 5.842, 0.0], [0.0, 0.0, 8.262715]], "positions": [[1.460458, 1.460565, 8.26254], [4.381458, 1.460435, 0.000175], [1.460542, 4.381565, 8.26254], [4.381542, 4.381435, 0.000175], [0.000294, 3.1e-05, 2.065679], [2.920706, 2.921031, 2.065679], [1.460458, 1.460565, 4.131533], [4.381458, 1.460435, 4.131183], [1.460542, 4.381565, 4.131533], [4.381542, 4.381435, 4.131183], [5.841706, -3.1e-05, 6.197037], [2.921294, 2.920969, 6.197037], [0.0, 0.0, 0.0], [2.921, 2.921, 0.0], [0.0, 0.0, 4.131358], [2.921, 2.921, 4.131358], [2.921014, 0.000143, 2.065679], [-1.4e-05, 2.921143, 2.065679], [2.920986, -0.000143, 6.197037], [1.4e-05, 2.920857, 6.197037]]}}], "superlattice": {"thicknesses_A": {"BaSnO₃": 22.7, "LaSc₀.₅In₀.₅O₃": 26.3}, "atoms_held": [1, 3, 6, 8, 11, 14, 17, 20, 23, 26, 29, 31, 34, 36, 39, 42, 45, 48, 51, 53, 56, 59, 63, 66, 70, 73, 76, 79, 82, 85, 89, 92, 95, 98, 102, 105, 108, 111, 115, 118], "structure_before_relaxing_A": {"symbols": ["O", "O", "O", "O", "O", "O", "O", "O", "O", "O", "O", "O", "O", "O", "O", "O", "O", "O", "O", "O", "O", "O", "O", "O", "O", "O", "O", "O", "O", "O", "O", "O", "O", "Sn", "Sn", "Sn", "Sn", "Sn", "Sn", "Sn", "Sn", "Sn", "Sn", "Sn", "Ba", "Ba", "Ba", "Ba", "Ba", "Ba", "Ba", "Ba", "Ba", "Ba", "Ba", "O", "O", "O", "O", "O", "O", "O", "O", "O", "O", "O", "O", "O", "O", "O", "O", "O", "O", "O", "O", "O", "O", "O", "O", "O", "O", "O", "O", "O", "O", "O", "O", "O", "O", "O", "O", "O", "O", "O", "In", "In", "In", "Sc", "Sc", "Sc", "Sc", "Sc", "Sc", "Sc", "In", "In", "In", "La", "La", "La", "La", "La", "La", "La", "La", "La", "La", "La", "La", "La"], "cell": [[5.842, 0.0, 0.0], [0.0, 5.842, 0.0], [-0.00027, 0.0, 49.063814]], "positions": [[1.460188, 1.460565, 49.063638], [1.460458, 1.460565, 8.26254], [1.460458, 1.460565, 16.525255], [4.381458, 1.460435, 8.26289], [4.381458, 1.460435, 16.525605], [1.460272, 4.381565, 49.063638], [1.460542, 4.381565, 8.26254], [1.460542, 4.381565, 16.525255], [4.381542, 4.381435, 8.26289], [4.381542, 4.381435, 16.525605], [0.000294, 3.1e-05, 2.065679], [0.000294, 3.1e-05, 10.328394], [0.000294, 3.1e-05, 18.591109], [2.920706, 2.921031, 2.065679], [2.920706, 2.921031, 10.328394], [2.920706, 2.921031, 18.591109], [1.460458, 1.460565, 4.131533], [1.460458, 1.460565, 12.394248], [1.460458, 1.460565, 20.656963], [4.381458, 1.460435, 4.131183], [4.381458, 1.460435, 12.393898], [4.381458, 1.460435, 20.656613], [1.460542, 4.381565, 4.131533], [1.460542, 4.381565, 12.394248], [1.460542, 4.381565, 20.656963], [4.381542, 4.381435, 4.131183], [4.381542, 4.381435, 12.393898], [4.381542, 4.381435, 20.656613], [5.841706, 5.841969, 6.197037], [5.841706, 5.841969, 14.459752], [2.921294, 2.920969, 6.197037], [2.921294, 2.920969, 14.459752], [2.921294, 2.920969, 22.722467], [-0.0, 0.0, -0.0], [-0.0, 0.0, 8.262715], [-0.0, 0.0, 16.52543], [2.921, 2.921, 8.262715], [2.921, 2.921, 16.52543], [-0.0, 0.0, 4.131358], [-0.0, 0.0, 12.394073], [-0.0, 0.0, 20.656788], [2.921, 2.921, 4.131358], [2.921, 2.921, 12.394073], [2.921, 2.921, 20.656788], [2.921014, 0.000143, 2.065679], [2.921014, 0.000143, 10.328394], [2.921014, 0.000143, 18.591109], [5.841986, 2.921143, 2.065679], [-1.4e-05, 2.921143, 10.328394], [-1.4e-05, 2.921143, 18.591109], [2.920986, 5.841857, 6.197037], [2.920986, 5.841857, 14.459752], [1.4e-05, 2.920857, 6.197037], [1.4e-05, 2.920857, 14.459752], [1.4e-05, 2.920857, 22.722467], [1.208783, 1.766965, 24.306957], [1.2087, 1.766965, 32.411987], [1.208617, 1.766965, 40.517017], [4.076653, 1.201695, 25.210364], [4.07657, 1.201695, 33.315394], [4.076487, 1.201695, 41.420424], [4.076674, 1.201695, 0.46164], [1.765306, 4.640305, 24.287084], [1.765223, 4.640305, 32.392114], [1.76514, 4.640305, 40.497144], [4.633176, 4.075035, 25.190491], [4.633093, 4.075035, 33.295521], [4.63301, 4.075035, 41.400551], [4.633197, 4.075035, 0.441767], [0.624748, 0.227761, 26.806073], [0.624665, 0.227761, 34.911103], [0.624582, 0.227761, 43.016133], [2.296168, 3.148761, 26.74389], [2.296085, 3.148761, 34.84892], [2.296002, 3.148761, 42.95395], [1.155611, 1.719305, 29.262879], [1.155528, 1.719305, 37.367909], [1.155445, 1.719305, 45.472939], [4.129741, 1.154035, 28.359472], [4.129658, 1.154035, 36.464502], [4.129575, 1.154035, 44.569532], [1.712134, 4.687965, 29.243006], [1.712051, 4.687965, 37.348036], [1.711968, 4.687965, 45.453066], [4.686264, 4.122695, 28.339599], [4.686181, 4.122695, 36.444629], [4.686098, 4.122695, 44.549659], [5.21721, 5.614239, 22.691375], [5.217127, 5.614239, 30.796405], [5.217044, 5.614239, 38.901435], [5.216961, 5.614239, 47.006465], [3.545707, 2.693239, 30.858588], [3.545624, 2.693239, 38.963618], [3.545541, 2.693239, 47.068648], [-2.1e-05, -0.0, 24.748724], [-0.000104, -0.0, 32.853754], [-0.000187, -0.0, 40.958784], [2.920979, 2.921, 24.748724], [2.920896, 2.921, 32.853754], [2.920813, 2.921, 40.958784], [2.921, 2.921, 0.0], [-6.2e-05, -0.0, 28.801239], [-0.000145, -0.0, 36.906269], [-0.000228, -0.0, 45.011299], [2.920938, 2.921, 28.801239], [2.920855, 2.921, 36.906269], [2.920772, 2.921, 45.011299], [2.981146, 5.580868, 26.780271], [2.981063, 5.580868, 34.885301], [2.98098, 5.580868, 42.990331], [5.78177, 2.659868, 26.769692], [5.781687, 2.659868, 34.874722], [5.781604, 2.659868, 42.979752], [2.860812, 0.261132, 22.717177], [2.860729, 0.261132, 30.822207], [2.860646, 0.261132, 38.927237], [2.860563, 0.261132, 47.032267], [0.060105, 3.182132, 30.832786], [0.060022, 3.182132, 38.937816], [0.059939, 3.182132, 47.042846]]}, "structure_after_relaxing_A": {"symbols": ["O", "O", "O", "O", "O", "O", "O", "O", "O", "O", "O", "O", "O", "O", "O", "O", "O", "O", "O", "O", "O", "O", "O", "O", "O", "O", "O", "O", "O", "O", "O", "O", "O", "Sn", "Sn", "Sn", "Sn", "Sn", "Sn", "Sn", "Sn", "Sn", "Sn", "Sn", "Ba", "Ba", "Ba", "Ba", "Ba", "Ba", "Ba", "Ba", "Ba", "Ba", "Ba", "O", "O", "O", "O", "O", "O", "O", "O", "O", "O", "O", "O", "O", "O", "O", "O", "O", "O", "O", "O", "O", "O", "O", "O", "O", "O", "O", "O", "O", "O", "O", "O", "O", "O", "O", "O", "O", "O", "O", "In", "In", "In", "Sc", "Sc", "Sc", "Sc", "Sc", "Sc", "Sc", "In", "In", "In", "La", "La", "La", "La", "La", "La", "La", "La", "La", "La", "La", "La", "La"], "cell": [[5.842, 0.0, 0.0], [0.0, 5.842, 0.0], [-0.00027, 0.0, 49.063814]], "positions": [[1.276446, 1.591129, 48.684466], [1.460458, 1.460565, 8.26254], [1.459974, 1.459072, 16.482383], [4.381458, 1.460435, 8.26289], [4.383441, 1.469212, 16.584175], [1.570677, 4.55752, 48.683773], [1.460542, 4.381565, 8.26254], [1.450552, 4.376762, 16.465824], [4.381542, 4.381435, 8.26289], [4.375207, 4.384373, 16.572699], [0.182638, 0.007493, 2.046734], [0.000294, 3.1e-05, 10.328394], [0.143086, -0.017139, 18.591295], [2.766698, 2.926529, 2.079081], [2.920706, 2.921031, 10.328394], [2.755349, 2.946416, 18.596595], [1.482157, 1.424511, 4.206554], [1.460458, 1.460565, 12.394248], [1.473271, 1.448879, 20.843105], [4.402388, 1.4623, 4.063663], [4.381458, 1.460435, 12.393898], [4.349979, 1.439191, 20.451604], [1.434389, 4.354149, 4.207296], [1.460542, 4.381565, 12.394248], [1.551827, 4.488555, 20.899806], [4.374335, 4.390965, 4.063635], [4.381542, 4.381435, 12.393898], [4.404301, 4.367563, 20.494521], [5.796304, 5.839133, 6.201553], [5.841706, 5.841969, 14.459752], [2.967417, 2.917944, 6.192436], [2.921294, 2.920969, 14.459752], [3.186007, 2.731551, 22.660357], [-0.041569, 0.013282, -0.024741], [-0.0, 0.0, 8.262715], [0.008777, -0.000581, 16.524535], [2.921, 2.921, 8.262715], [2.903993, 2.924784, 16.524916], [0.015538, -0.008839, 4.13086], [0.0, 0.0, 12.394073], [-0.024383, 0.013129, 20.652898], [2.90755, 2.912577, 4.120631], [2.921, 2.921, 12.394073], [2.943085, 2.946035, 20.655108], [2.935241, -0.021115, 2.094945], [2.921014, 0.000143, 10.328394], [2.919279, 0.005353, 18.584676], [5.833192, 2.895509, 2.09039], [-1.4e-05, 2.921143, 10.328394], [-0.014331, 2.919447, 18.566881], [2.92529, 5.836833, 6.197552], [2.920986, 5.841857, 14.459752], [-0.003102, 2.91568, 6.196984], [1.4e-05, 2.920857, 14.459752], [0.02045, 2.994354, 22.724219], [1.315103, 1.681318, 24.504659], [1.2087, 1.766965, 32.411987], [1.211429, 1.767504, 40.517194], [4.131302, 1.198331, 25.075753], [4.07657, 1.201695, 33.315394], [4.083353, 1.214679, 41.436743], [4.209167, 1.268474, 0.132256], [1.896698, 4.716703, 24.350784], [1.765223, 4.640305, 32.392114], [1.761629, 4.641021, 40.496067], [4.666945, 4.080142, 25.152984], [4.633093, 4.075035, 33.295521], [4.624909, 4.087688, 41.419208], [4.568111, 4.212363, 0.123398], [0.626205, 0.189914, 26.838925], [0.624665, 0.227761, 34.911103], [0.625119, 0.231762, 43.015221], [2.329115, 3.175099, 26.747449], [2.296085, 3.148761, 34.84892], [2.291562, 3.153894, 42.951757], [1.168635, 1.720254, 29.252781], [1.155528, 1.719305, 37.367909], [1.120721, 1.746253, 45.464148], [4.143604, 1.163332, 28.319701], [4.129658, 1.154035, 36.464502], [4.112509, 1.136569, 44.601444], [1.711127, 4.676737, 29.268585], [1.712051, 4.687965, 37.348036], [1.747167, 4.727732, 45.440934], [4.704377, 4.114859, 28.337204], [4.686181, 4.122695, 36.444629], [4.711295, 4.100488, 44.603043], [5.386488, 5.855907, 22.651568], [5.212328, 5.617464, 30.79951], [5.217044, 5.614239, 38.901435], [5.315762, 5.683518, 47.012109], [3.553466, 2.687928, 30.860054], [3.545624, 2.693239, 38.963618], [3.445595, 2.726681, 47.038458], [0.071046, -0.044879, 24.772892], [-0.000104, 0.0, 32.853754], [-0.000789, 0.003397, 40.957791], [2.909133, 2.91007, 24.76186], [2.920896, 2.921, 32.853754], [2.918889, 2.925602, 40.957229], [2.969595, 2.951277, 0.012257], [0.004092, -0.008642, 28.804126], [-0.000145, 0.0, 36.906269], [0.025251, -0.004879, 45.006735], [2.939909, 2.931067, 28.803233], [2.920855, 2.921, 36.906269], [2.892801, 2.923094, 44.998583], [2.995494, 5.602233, 26.727392], [2.981063, 5.580868, 34.885301], [2.982478, 5.585539, 43.00079], [5.816559, 2.646046, 26.76618], [5.781687, 2.659868, 34.874722], [5.771826, 2.658843, 42.991392], [2.931775, 0.211786, 22.750584], [2.858649, 0.261705, 30.820172], [2.860646, 0.261132, 38.927237], [2.885493, 0.251969, 47.058908], [0.070429, 3.183163, 30.824777], [0.060022, 3.182132, 38.937816], [-0.011589, 3.125802, 47.063809]]}}, "run_times": ["r²SCAN relaxation of a strained layer in the DFT code, 4 runs (20 atoms): 31 to 105 s each on 16 vCPUs (AMD EPYC, Intel Xeon).", "r²SCAN bands and permittivity of a strained layer in the DFT code, 2 runs (20 atoms): 57 to 171 s each on 16 vCPUs (AMD EPYC, Intel Xeon).", "r²SCAN, HSE06, dielectric-dependent hybrid and spin–orbit levels of a strained layer in the DFT code, 2 runs (20 atoms): 113 to 146 s each on 16 vCPUs (AMD EPYC).", "r²SCAN relaxation of the superlattice (120 atoms): 405 s on 16 vCPUs (Intel Xeon)."]}